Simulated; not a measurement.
{"formula": "ScMg3Pd3", "space_group": "R3m", "property": "Bader charges", "method": {"name": "r²SCAN, with Bader's analysis of the density", "program": "our DFT code", "known_error": "In our tests on over 100 crystals, our DFT code's and VASP's mean charges of an element differed by 0.01 e in the median, and by about 0.3 e at most, in perchlorates, where our DFT code's match a calculation with all the electrons."}, "notes": ["A Bader charge is not an oxidation state: in a salt it's usually smaller, and in an alloy it also counts how the atoms share the space.", "Our own script averages the atoms' charges, and gives any maximum of the density on a bond between two like atoms of a non-metal or metalloid to those atoms.", "Electrons between the atoms, as in an electride, count as an atom's unless the density has a maximum there."], "structure": {"cell": {"a": 8.933, "c": 5.503}, "sites": [["Sc", "3a", 0, 0, 0], ["Mg", "9b", 0.1425, 0.8575, 0.4493], ["Pd", "9b", 0.1669, 0.8331, 0.9249]], "relaxed_in": "r²SCAN", "starting_structure": "a calculated one from the Alexandria database"}, "values": {"mean_charges_e": {"Sc": 1.52, "Mg": 1.52, "Pd": -2.03}, "mean_basin_volumes_Å3": {"Sc": 12.3, "Mg": 6.7, "Pd": 31.5}}, "ground_state": {"method": "r²SCAN", "program": "our DFT code", "energy_above_hull_meV_per_atom": 81, "magnetic_order": "none"}, "run_times": {"this_property": ["Our DFT code, r²SCAN single point with Bader charges (7 atoms, 9×9×9 k-mesh): 28 s on 4 vCPUs (AMD EPYC)."]}}